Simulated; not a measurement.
{"material": "amorphous SiO₂/largely crystalline HfO₂ with an oxide layer of 50% Ba and 50% In, at 3.6×10¹⁴ cations/cm²", "family": "thinner and thicker dipole layers between amorphous silica and largely crystalline hafnia", "design": {"dopant": "Ba", "codopant": "In", "share": 50, "cations": 4}, "added_cations_1e14_per_cm2": {"Ba": 1.81, "In": 1.81}, "method": "Learned potentials made this structure. NEP89 quenched the two films, and PET-MAD relaxed them, and then, with every mass set to 25 u, melted the middle of the stack at 5000 K, held it at 3200 K for 4.5 ps, cooled it to 1400 K in 9 ps and then to 100 K, and relaxed it. r²SCAN at 500 eV (PAW, Γ point, dipole correction) then relaxed it for up to 12 steps, towards 0.12 eV/Å. Atoms tagged 0 stayed where the potentials put them, and those tagged 2 moved as one body. The undoped stacks' and crystalline oxides' values were calculated beforehand in the DFT code, with the same PAW files. A threshold shift is the vacuum step of a blank, which is the same stack with a layer of HfO₂, less this stack's. The blank's layer has as many cations as this one. What HSE06 adds to the blank is taken from a blank with eight. No cell was tested for whether bonds still join the silica to the hafnia.", "check_against_measurements": "At this dose the method failed its check. With La, Al and Y, mean shifts from the blank were 0.165 V off, where predicting no shift gives 0.166, though the three came out in the measured order. From the stack with no layer, which wasn't the check's zero, they were 0.05 V off. The measured values were interpolated or scaled from other doses, and the other elements and quantities are unchecked at this one. No measured shift was compared for Ba. No measured shift was compared for In.", "limits": "There is no silicon channel, gate metal or fixed charge, and the layer was put at the interface by hand. The potentials have no explicit long-range electrostatics. PET-MAD's energies favour large dipoles more than r²SCAN's do, so it probably exaggerates differences between layers. The slab's free faces can set its gap. The melt's height is fixed by an assumed volume for each oxide, which the added thickness mostly repeats.", "note": "This is one small glass. Its step scatters from glass to glass by 0.6 to 1.2 V, depending on the layer, so only the mean of many is a prediction. A state's shares are as the DFT code divides it among the atoms, and another division would give other shares.", "zero_of_the_shifts": "The blank only adds HfO₂ to HfO₂, which should shift nothing, yet its vacuum step lies 0.21 ± 0.05 V from that of the stack with no layer, for an unknown cause. So the zero of these shifts is unsure by about that much, and those from the blank were mostly more negative than the measured ones.", "threshold_shift_of_all_cells_V": {"mean": -0.468, "standard_error": 0.082, "cells": 128, "mean_from_the_stack_with_no_layer": -0.255}, "r2SCAN": {"vacuum_step_hafnia_less_silica_eV": -0.007, "slab_gap_eV": 3.296, "highest_filled_state_shares": {"O": 0.95, "Si": 0.0, "Hf": 0.05, "Ba": 0.0, "In": 0.0}, "lowest_empty_state_shares": {"O": 0.53, "Si": 0.07, "Hf": 0.05, "Ba": 0.02, "In": 0.33}, "threshold_shift_V": -1.589, "largest_force_left_eV_per_angstrom": 0.11, "dopants": {"Ba": {"effective_coordination_number": 5.01, "oxygen_bond_angstrom": 2.687, "share_of_its_oxygens_on_Si": 0.45, "share_of_its_oxygens_on_Hf": 0.73}, "In": {"effective_coordination_number": 3.96, "oxygen_bond_angstrom": 2.07, "share_of_its_oxygens_on_Si": 0.5, "share_of_its_oxygens_on_Hf": 0.5}}, "Si_O_Si_bridges": 45, "oxygens_on_one_Si": 6, "O_O_bonds": 0}, "structure_from_the_learned_potentials": {"cell_angstrom": [10.5, 10.5, 28.0], "elements": "O O Si O O O O O O Si Si O Si Si Si O O O Si O O O Si O O O Si Si O O Si O O O Si O Si O O Si O O O O O Si O Si O Si Si O O Si Si Si O O O O O Si O O O O Si Si O O O O Hf O O Hf Hf O O Hf O O O Hf O O O O O O O O O Hf O O O Hf Hf O O Hf O Hf O O Hf O Hf O Hf O O O Hf O Hf Hf O O O O O Hf Hf O Hf Hf Hf Hf O O O O O O Hf O O O O Hf O O O O O O O Ba In Ba In", "tags": "011110111000001011111011111000010110111000100010011000110110111011010101211221211111222112112222112221111222212121111222221121121111112211222222111111111", "positions_angstrom": [[4.499, 5.243, 8.111], [1.806, 2.268, 9.793], [5.798, 4.217, 13.256], [7.442, 8.968, 12.846], [3.66, 8.452, 12.068], [5.368, 9.921, 7.941], [7.292, 4.865, 13.123], [0.753, 10.181, 9.602], [10.16, 5.57, 10.792], [0.792, 3.009, 8.762], [7.914, 2.068, 6.487], [8.447, 5.785, 8.62], [2.76, 0.124, 5.747], [0.438, 2.083, 5.977], [9.184, 6.502, 9.896], [2.792, 8.955, 5.333], [10.161, 3.509, 12.258], [10.217, 7.731, 9.534], [0.15, 5.052, 12.244], [8.008, 7.073, 10.87], [0.965, 8.853, 11.81], [0.823, 3.657, 5.592], [4.571, 8.253, 10.686], [6.006, 1.403, 9.918], [8.899, 9.492, 10.813], [7.989, 2.479, 11.143], [1.307, 0.911, 10.532], [3.788, 9.513, 8.134], [1.086, 4.467, 8.043], [6.609, 2.054, 5.482], [2.963, 7.455, 6.164], [4.691, 6.675, 10.275], [4.731, 3.863, 5.857], [5.814, 2.837, 12.323], [4.661, 5.117, 9.732], [4.02, 1.155, 5.328], [3.137, 4.223, 12.127], [8.05, 6.247, 15.267], [6.094, 8.842, 10.693], [8.201, 5.135, 7.164], [9.337, 1.757, 5.734], [6.716, 5.608, 6.594], [10.426, 1.247, 11.367], [8.079, 3.522, 7.191], [2.84, 0.066, 7.366], [6.01, 0.874, 8.357], [5.987, 4.148, 10.059], [5.057, 2.26, 6.015], [9.622, 5.495, 6.393], [9.584, 2.602, 11.06], [6.412, 2.734, 10.79], [3.342, 8.028, 7.641], [1.396, 0.926, 5.287], [5.08, 5.308, 6.582], [2.414, 9.543, 12.344], [8.514, 5.093, 14.263], [7.493, 1.018, 7.678], [2.519, 0.407, 11.451], [1.783, 5.158, 12.426], [1.676, 6.366, 6.181], [3.427, 4.342, 10.502], [7.598, 8.597, 11.31], [9.897, 3.128, 9.566], [4.261, 6.503, 5.784], [3.705, 9.244, 9.725], [9.837, 5.717, 13.463], [0.707, 5.04, 6.53], [10.452, 9.05, 10.469], [0.707, 1.94, 7.559], [3.001, 2.869, 12.967], [5.08, 1.998, 7.628], [3.514, 7.718, 17.012], [8.962, 4.673, 21.174], [5.457, 2.118, 18.31], [5.428, 4.172, 14.808], [3.71, 2.086, 22.28], [7.21, 2.087, 22.282], [3.415, 2.412, 16.442], [5.459, 6.035, 22.655], [1.946, 8.895, 17.587], [5.509, 1.447, 15.041], [5.657, 7.324, 18.269], [0.364, 7.739, 17.005], [9.204, 9.016, 17.226], [0.206, 8.809, 20.898], [8.963, 3.23, 22.704], [3.71, 8.808, 20.895], [0.267, 2.447, 16.964], [7.506, 1.993, 16.692], [3.714, 6.087, 20.696], [8.827, 3.721, 15.048], [8.884, 9.351, 15.312], [7.204, 8.807, 20.897], [8.955, 9.921, 21.182], [7.208, 6.088, 20.696], [8.956, 0.787, 22.654], [1.96, 4.898, 19.031], [0.144, 6.3, 18.501], [5.458, 9.925, 21.184], [7.214, 3.558, 20.888], [1.959, 3.228, 22.698], [0.23, 1.148, 18.582], [3.614, 10.222, 17.053], [5.661, 2.959, 16.429], [8.994, 4.877, 18.988], [0.21, 6.089, 20.695], [5.463, 4.675, 21.173], [5.459, 0.79, 22.661], [0.207, 7.332, 22.284], [9.027, 10.177, 18.999], [3.708, 7.333, 22.284], [1.996, 10.213, 19.112], [8.954, 8.476, 22.709], [5.339, 4.98, 19.122], [9.004, 3.583, 17.187], [1.937, 7.412, 18.951], [7.115, 5.916, 18.573], [0.208, 2.085, 22.278], [1.958, 6.033, 22.651], [3.712, 3.557, 20.886], [1.958, 0.786, 22.651], [0.206, 0.838, 20.695], [5.382, 10.183, 19.044], [7.244, 0.912, 18.509], [7.205, 7.332, 22.286], [0.245, 4.933, 17.037], [1.93, 3.685, 17.36], [1.958, 9.92, 21.179], [5.283, 8.959, 17.179], [3.706, 6.21, 18.523], [3.418, 5.05, 16.902], [8.931, 2.181, 18.736], [2.058, 2.232, 18.787], [8.706, 7.295, 18.251], [3.716, 0.838, 20.697], [1.958, 8.476, 22.707], [3.734, 1.064, 18.559], [0.365, 10.25, 17.142], [7.206, 0.838, 20.698], [0.21, 3.558, 20.884], [5.455, 8.479, 22.713], [1.962, 4.672, 21.173], [8.959, 6.035, 22.653], [5.461, 3.232, 22.699], [7.071, 4.466, 17.183], [2.599, 10.058, 13.873], [5.584, 8.266, 15.336], [4.493, 5.072, 12.668], [7.172, 9.799, 17.242], [3.613, 6.624, 14.735], [7.476, 8.046, 14.626], [8.026, 1.058, 14.272], [3.525, 1.402, 14.463]]}, "structure_after_r2SCAN": {"cell_angstrom": [10.5, 10.5, 28.0], "elements": "O O Si O O O O O O Si Si O Si Si Si O O O Si O O O Si O O O Si Si O O Si O O O Si O Si O O Si O O O O O Si O Si O Si Si O O Si Si Si O O O O O Si O O O O Si Si O O O O Hf O O Hf Hf O O Hf O O O Hf O O O O O O O O O Hf O O O Hf Hf O O Hf O Hf O O Hf O Hf O Hf O O O Hf O Hf Hf O O O O O Hf Hf O Hf Hf Hf Hf O O O O O O Hf O O O O Hf O O O O O O O Ba In Ba In", "tags": "011110111000001011111011111000010110111000100010011000110110111011010101211221211111222112112222112221111222212121111222221121121111112211222222111111111", "positions_angstrom": [[4.499, 5.243, 8.111], [1.774, 2.23, 9.789], [5.605, 4.194, 13.21], [7.288, 8.957, 12.794], [3.5, 8.419, 12.036], [5.368, 9.921, 7.941], [7.059, 4.921, 13.075], [0.643, 10.173, 9.561], [10.04, 5.584, 10.833], [0.792, 3.009, 8.762], [7.914, 2.068, 6.487], [8.447, 5.785, 8.62], [2.76, 0.124, 5.747], [0.438, 2.083, 5.977], [9.103, 6.512, 9.91], [2.792, 8.955, 5.333], [10.069, 3.479, 12.252], [10.114, 7.729, 9.502], [-0.007, 5.034, 12.28], [7.891, 7.074, 10.832], [0.796, 8.819, 11.759], [0.823, 3.657, 5.592], [4.444, 8.247, 10.682], [5.96, 1.389, 9.914], [8.755, 9.494, 10.744], [7.912, 2.53, 11.08], [1.214, 0.884, 10.506], [3.788, 9.513, 8.134], [1.086, 4.467, 8.043], [6.609, 2.054, 5.482], [2.963, 7.455, 6.164], [4.571, 6.673, 10.27], [4.731, 3.863, 5.857], [5.715, 2.797, 12.304], [4.552, 5.122, 9.735], [4.02, 1.155, 5.328], [2.96, 4.213, 12.053], [7.789, 6.253, 15.239], [5.966, 8.827, 10.653], [8.201, 5.135, 7.164], [9.337, 1.757, 5.734], [6.716, 5.608, 6.594], [10.326, 1.234, 11.315], [8.079, 3.522, 7.191], [2.84, 0.066, 7.366], [6.01, 0.874, 8.357], [5.859, 4.143, 10.074], [5.057, 2.26, 6.015], [9.622, 5.495, 6.393], [9.509, 2.604, 11.027], [6.326, 2.737, 10.781], [3.342, 8.028, 7.641], [1.396, 0.926, 5.287], [5.08, 5.308, 6.582], [2.236, 9.484, 12.316], [8.255, 5.087, 14.25], [7.493, 1.018, 7.678], [2.398, 0.349, 11.437], [1.629, 5.166, 12.426], [1.676, 6.366, 6.181], [3.258, 4.37, 10.425], [7.47, 8.591, 11.267], [9.888, 3.148, 9.551], [4.261, 6.503, 5.784], [3.626, 9.268, 9.711], [9.635, 5.653, 13.491], [0.707, 5.04, 6.53], [10.315, 9.056, 10.421], [0.707, 1.94, 7.559], [2.809, 2.843, 12.847], [5.08, 1.998, 7.628], [3.057, 7.628, 16.918], [8.472, 4.571, 21.082], [4.982, 2.009, 18.22], [5.159, 4.121, 14.733], [3.22, 1.984, 22.187], [6.72, 1.985, 22.189], [2.959, 2.362, 16.302], [4.969, 5.933, 22.562], [1.474, 8.79, 17.492], [5.12, 1.387, 14.986], [5.188, 7.228, 18.151], [-0.117, 7.637, 16.938], [8.736, 8.915, 17.168], [-0.284, 8.707, 20.806], [8.473, 3.128, 22.611], [3.22, 8.706, 20.803], [-0.209, 2.348, 16.887], [7.066, 1.93, 16.63], [3.224, 5.985, 20.604], [8.455, 3.674, 14.989], [8.454, 9.31, 15.267], [6.714, 8.705, 20.804], [8.464, 9.819, 21.089], [6.718, 5.986, 20.604], [8.465, 0.685, 22.562], [1.482, 4.801, 18.928], [-0.326, 6.201, 18.421], [4.968, 9.823, 21.092], [6.724, 3.456, 20.796], [1.469, 3.126, 22.605], [-0.237, 1.049, 18.501], [3.144, 10.145, 16.945], [5.232, 2.895, 16.37], [8.521, 4.781, 18.897], [-0.28, 5.987, 20.602], [4.972, 4.573, 21.08], [4.968, 0.688, 22.568], [-0.283, 7.23, 22.192], [8.546, 10.082, 18.914], [3.218, 7.231, 22.192], [1.526, 10.115, 19.016], [8.464, 8.374, 22.616], [4.859, 4.885, 19.021], [8.544, 3.497, 17.14], [1.47, 7.32, 18.86], [6.641, 5.836, 18.497], [-0.282, 1.983, 22.186], [1.468, 5.931, 22.558], [3.222, 3.455, 20.794], [1.468, 0.684, 22.559], [-0.284, 0.736, 20.603], [4.888, 10.068, 18.946], [6.776, 0.82, 18.432], [6.714, 7.23, 22.193], [-0.222, 4.842, 16.952], [1.458, 3.59, 17.26], [1.468, 9.818, 21.087], [4.814, 8.881, 17.083], [3.242, 6.117, 18.436], [2.973, 4.952, 16.817], [8.462, 2.084, 18.675], [1.599, 2.138, 18.674], [8.229, 7.202, 18.197], [3.226, 0.736, 20.605], [1.468, 8.374, 22.615], [3.261, 0.952, 18.486], [-0.107, 10.151, 17.07], [6.715, 0.736, 20.606], [-0.28, 3.456, 20.792], [4.965, 8.377, 22.621], [1.472, 4.57, 21.08], [8.468, 5.933, 22.56], [4.971, 3.13, 22.607], [6.618, 4.4, 17.091], [2.314, 9.984, 13.844], [5.18, 8.162, 15.244], [4.328, 5.036, 12.571], [6.697, 9.717, 17.162], [3.313, 6.467, 14.69], [7.077, 8.001, 14.552], [7.636, 1.026, 14.243], [3.158, 1.352, 14.399]]}, "run_times": ["melt and quench of 2 cells with the learned potential PET-MAD, 64 runs (153 atoms): 2,117 to 4,718 s each on 4 vCPUs (AMD EPYC, Intel Xeon).", "r²SCAN relaxation, 128 runs (153 atoms): 93 to 873 s each on 16 vCPUs (AMD EPYC, Intel Xeon).", "HSE06 single point, 4 runs (153 atoms): 339 to 853 s each on 16 vCPUs (AMD EPYC, Intel Xeon)."]}